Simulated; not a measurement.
{"material": "amorphous Si₀.₉Ge₀.₁O₂ on 4H-SiC", "family": "amorphous insulators on GaN and silicon carbide", "design": {"channel": "4H-SiC", "host": "Si", "guest": "Ge", "share": 0.1, "nitrogen": 0}, "what": "one periodic stack of amorphous Si₀.₉Ge₀.₁O₂ and 4H-SiC(0001), with two interfaces", "formula": "C120Ge4H24O84Si152", "method": "Quenched from the melt with the learned potential PET-MAD, and partly relaxed in r²SCAN with the channel's inner planes held. The barriers use this stack's line-up, HSE06 edges for the channel, and dielectric-dependent PBE0 edges for the vibrating glass. The channel is two mirrored halves, whose backs are capped with hydrogen and face each other across a gap.", "check_against_measurements": {"summary": "Barriers for holes were compared with 18 photoemission values from three groups, mostly of simple oxides on GaN. A change of insulator within one group's values was 0.63 eV off, against 1.03 eV for predicting no change, but among the metal oxides alone it was hardly better than predicting no change. Barriers for electrons failed the same check (1.6 eV off, no better than no change), and oxynitrides, the interface's own dipole and the other properties are unchecked.", "properties": {"barrier for holes": {"bar": "missed, with an error in a change of 0.63 eV, where 0.5 was allowed and predicting no change gives 1.03", "least_change_taken_as_resolved": "0.65 eV"}}, "failed": {"barrier for electrons": "an error in a change of 1.63 eV, against a bar of 0.50 and 1.60 for predicting no change"}}, "known_limit": "Against 12 measured cases on GaN and SiC, ten of this method's conduction edges were within about 0.8 eV, as often high as low. MgO's was about 3 eV too low, and that of an oxide of Al and Ti 1.5 eV too high. So a change in the barrier for electrons between insulators was no better than predicting none.", "caveats": ["By our own rule, a cell is partly crystallised if its cations' strongest Bragg peak is over half a perfect crystal's. Glassy ones have 0.15 to 0.4 of it, and some lie between.", "The hybrid's gaps of these glasses can miss those of real films by about 2 eV either way. Silica's is 9.9 eV against a measured 8.9 (Afanas'ev and Stesmans, 2000), and MgO's barriers on GaN are 2.3 eV for holes and 0.1 for electrons, against a measured 1.2 and 2.8 (Supardan and colleagues, 2019)."], "against_photoemission": "This very pair wasn't compared. In the check's SiO₂ on 4H-SiC, the insulator's conduction edge over the channel's valence edge is 0.13 eV above one group's measured value, and the barrier for holes is 0.88 eV above one group's measured value. This design may miss by another amount.", "quench_ps": 13.8, "partly_crystallised": false, "strongest_bragg_peak_of_the_cations": 0.213, "barriers_ev": {"electrons": 2.582, "holes": 3.53}, "r2scan_gap_at_one_k_point_ev": 2.941, "largest_force_left_ev_angstrom": 0.081, "structure_from_learned_potential": {"lattice_angstrom": [[9.228, 5.328, 0.0], [-9.228, 5.328, 0.0], [0.0, 0.0, 47.705]], "sites_fractional": [["Si", 0.0007, 0.5043, 0.5729], ["Si", 0.1772, 0.8413, 0.5772], ["Si", 0.0015, 0.0084, 0.5765], ["Si", 0.1638, 0.3342, 0.5732], ["Si", 0.3299, 0.6571, 0.576], ["Si", 0.3455, 0.1778, 0.5748], ["Si", 0.5018, 0.501, 0.5729], ["Si", 0.6662, 0.8292, 0.5774], ["Si", 0.5, 0.0027, 0.5757], ["Si", 0.6727, 0.3408, 0.5729], ["Si", 0.8364, 0.6706, 0.5723], ["Si", 0.8319, 0.1683, 0.572], ["C", 0.1707, 0.6713, 0.5625], ["C", 0.3367, 0.0055, 0.5618], ["C", 0.1706, 0.1697, 0.5624], ["C", 0.3324, 0.497, 0.5605], ["C", 0.4992, 0.8314, 0.5642], ["C", 0.5063, 0.3387, 0.5599], ["C", 0.668, 0.6693, 0.5611], ["C", 0.8315, 0.9978, 0.562], ["C", 0.6652, 0.168, 0.5614], ["C", 0.8371, 0.5048, 0.5589], ["C", 0.0072, 0.8417, 0.5638], ["C", 0.0004, 0.3364, 0.5601], ["Si", 0.1679, 0.6683, 0.5222], ["Si", 0.3336, 0.0006, 0.5221], ["Si", 0.1673, 0.1668, 0.5221], ["Si", 0.3327, 0.4993, 0.5213], ["Si", 0.4999, 0.8328, 0.5229], ["Si", 0.501, 0.3342, 0.521], ["Si", 0.6667, 0.6675, 0.5216], ["Si", 0.8325, 0.9983, 0.5221], ["Si", 0.6657, 0.1665, 0.5216], ["Si", 0.8337, 0.5005, 0.5206], ["Si", 0.0023, 0.8358, 0.5225], ["Si", 0.0003, 0.3342, 0.521], ["C", 0.1667, 0.5, 0.5086], ["C", 0.3333, 0.8333, 0.5086], ["C", 0.1667, 1.0, 0.5086], ["C", 0.3333, 0.3333, 0.5086], ["C", 0.5, 0.6667, 0.5086], ["C", 0.5, 0.1667, 0.5086], ["C", 0.6667, 0.5, 0.5086], ["C", 0.8333, 0.8333, 0.5086], ["C", 0.6667, 1.0, 0.5086], ["C", 0.8333, 0.3333, 0.5086], ["C", 0.0, 0.6667, 0.5086], ["C", 0.0, 0.1667, 0.5086], ["Si", 0.1667, 0.5, 0.4689], ["Si", 0.3333, 0.8333, 0.4689], ["Si", 0.1667, 1.0, 0.4689], ["Si", 0.3333, 0.3333, 0.4689], ["Si", 0.5, 0.6667, 0.4689], ["Si", 0.5, 0.1667, 0.4689], ["Si", 0.6667, 0.5, 0.4689], ["Si", 0.8333, 0.8333, 0.4689], ["Si", 0.6667, 1.0, 0.4689], ["Si", 0.8333, 0.3333, 0.4689], ["Si", 0.0, 0.6667, 0.4689], ["Si", 0.0, 0.1667, 0.4689], ["C", 0.1667, 0.6667, 0.4557], ["C", 0.3333, 0.0, 0.4557], ["C", 0.1667, 0.1667, 0.4557], ["C", 0.3333, 0.5, 0.4557], ["C", 0.5, 0.8333, 0.4557], ["C", 0.5, 0.3333, 0.4557], ["C", 0.6667, 0.6667, 0.4557], ["C", 0.8333, 0.0, 0.4557], ["C", 0.6667, 0.1667, 0.4557], ["C", 0.8333, 0.5, 0.4557], ["C", 0.0, 0.8333, 0.4557], ["C", 0.0, 0.3333, 0.4557], ["Si", 0.1667, 0.6667, 0.4161], ["Si", 0.3333, 0.0, 0.4161], ["Si", 0.1667, 0.1667, 0.4161], ["Si", 0.3333, 0.5, 0.4161], ["Si", 0.5, 0.8333, 0.4161], ["Si", 0.5, 0.3333, 0.4161], ["Si", 0.6667, 0.6667, 0.4161], ["Si", 0.8333, 0.0, 0.4161], ["Si", 0.6667, 0.1667, 0.4161], ["Si", 0.8333, 0.5, 0.4161], ["Si", 0.0, 0.8333, 0.4161], ["Si", 0.0, 0.3333, 0.4161], ["C", 1.0, 0.5, 0.403], ["C", 0.1667, 0.8333, 0.403], ["C", 0.0, 0.0, 0.403], ["C", 0.1667, 0.3333, 0.403], ["C", 0.3333, 0.6667, 0.403], ["C", 0.3333, 0.1667, 0.403], ["C", 0.5, 0.5, 0.403], ["C", 0.6667, 0.8333, 0.403], ["C", 0.5, 1.0, 0.403], ["C", 0.6667, 0.3333, 0.403], ["C", 0.8333, 0.6667, 0.403], ["C", 0.8333, 0.1667, 0.403], ["Si", 1.0, 0.5, 0.3633], ["Si", 0.1667, 0.8333, 0.3633], ["Si", 0.0, 0.0, 0.3633], ["Si", 0.1667, 0.3333, 0.3633], ["Si", 0.3333, 0.6667, 0.3633], ["Si", 0.3333, 0.1667, 0.3633], ["Si", 0.5, 0.5, 0.3633], ["Si", 0.6667, 0.8333, 0.3633], ["Si", 0.5, 1.0, 0.3633], ["Si", 0.6667, 0.3333, 0.3633], ["Si", 0.8333, 0.6667, 0.3633], ["Si", 0.8333, 0.1667, 0.3633], ["C", 0.1667, 0.6667, 0.3501], ["C", 0.3333, 0.0, 0.3501], ["C", 0.1667, 0.1667, 0.3501], ["C", 0.3333, 0.5, 0.3501], ["C", 0.5, 0.8333, 0.3501], ["C", 0.5, 0.3333, 0.3501], ["C", 0.6667, 0.6667, 0.3501], ["C", 0.8333, 0.0, 0.3501], ["C", 0.6667, 0.1667, 0.3501], ["C", 0.8333, 0.5, 0.3501], ["C", 0.0, 0.8333, 0.3501], ["C", 0.0, 0.3333, 0.3501], ["H", 0.1667, 0.6667, 0.3277], ["H", 0.3333, 0.0, 0.3277], ["H", 0.1667, 0.1667, 0.3277], ["H", 0.3333, 0.5, 0.3277], ["H", 0.5, 0.8333, 0.3277], ["H", 0.5, 0.3333, 0.3277], ["H", 0.6667, 0.6667, 0.3277], ["H", 0.8333, 0.0, 0.3277], ["H", 0.6667, 0.1667, 0.3277], ["H", 0.8333, 0.5, 0.3277], ["H", 0.0, 0.8333, 0.3277], ["H", 0.0, 0.3333, 0.3277], ["Si", 0.0006, 0.5012, 0.0004], ["Si", 0.164, 0.8373, 0.9997], ["Si", 0.9994, 0.0017, 0.0006], ["Si", 0.1624, 0.3353, 0.0001], ["Si", 0.3378, 0.6727, 0.9981], ["Si", 0.336, 0.1679, 0.001], ["Si", 0.4932, 0.4942, 0.9968], ["Si", 0.6631, 0.837, 0.998], ["Si", 0.5014, 0.0034, 0.0032], ["Si", 0.669, 0.3375, 0.0029], ["Si", 0.8356, 0.6731, 0.999], ["Si", 0.8338, 0.1714, 0.0009], ["C", 0.1689, 0.6706, 0.0114], ["C", 0.3311, 0.9999, 0.0141], ["C", 0.1679, 0.1697, 0.0122], ["C", 0.3326, 0.5023, 0.0114], ["C", 0.5001, 0.8351, 0.0135], ["C", 0.4998, 0.3367, 0.0139], ["C", 0.6626, 0.6663, 0.01], ["C", 0.8312, 0.0011, 0.0122], ["C", 0.669, 0.17, 0.0152], ["C", 0.8359, 0.5065, 0.0128], ["C", 0.999, 0.8357, 0.0143], ["C", 0.9994, 0.3357, 0.0148], ["Si", 0.1675, 0.6675, 0.0521], ["Si", 0.3323, 0.9996, 0.0533], ["Si", 0.167, 0.1672, 0.0526], ["Si", 0.3336, 0.5007, 0.052], ["Si", 0.5, 0.833, 0.0529], ["Si", 0.4996, 0.3345, 0.053], ["Si", 0.6655, 0.6662, 0.0515], ["Si", 0.8324, 0.9996, 0.0524], ["Si", 0.6675, 0.1672, 0.0538], ["Si", 0.8342, 0.5017, 0.0528], ["Si", 0.9997, 0.8335, 0.0531], ["Si", 0.9999, 0.3338, 0.0534], ["C", 0.1667, 0.5, 0.0659], ["C", 0.3333, 0.8333, 0.0659], ["C", 0.1667, 1.0, 0.0659], ["C", 0.3333, 0.3333, 0.0659], ["C", 0.5, 0.6667, 0.0659], ["C", 0.5, 0.1667, 0.0659], ["C", 0.6667, 0.5, 0.0659], ["C", 0.8333, 0.8333, 0.0659], ["C", 0.6667, 1.0, 0.0659], ["C", 0.8333, 0.3333, 0.0659], ["C", 0.0, 0.6667, 0.0659], ["C", 0.0, 0.1667, 0.0659], ["Si", 0.1667, 0.5, 0.1056], ["Si", 0.3333, 0.8333, 0.1056], ["Si", 0.1667, 1.0, 0.1056], ["Si", 0.3333, 0.3333, 0.1056], ["Si", 0.5, 0.6667, 0.1056], ["Si", 0.5, 0.1667, 0.1056], ["Si", 0.6667, 0.5, 0.1056], ["Si", 0.8333, 0.8333, 0.1056], ["Si", 0.6667, 1.0, 0.1056], ["Si", 0.8333, 0.3333, 0.1056], ["Si", 0.0, 0.6667, 0.1056], ["Si", 0.0, 0.1667, 0.1056], ["C", 0.1667, 0.6667, 0.1188], ["C", 0.3333, 0.0, 0.1188], ["C", 0.1667, 0.1667, 0.1188], ["C", 0.3333, 0.5, 0.1188], ["C", 0.5, 0.8333, 0.1188], ["C", 0.5, 0.3333, 0.1188], ["C", 0.6667, 0.6667, 0.1188], ["C", 0.8333, 0.0, 0.1188], ["C", 0.6667, 0.1667, 0.1188], ["C", 0.8333, 0.5, 0.1188], ["C", 0.0, 0.8333, 0.1188], ["C", 0.0, 0.3333, 0.1188], ["Si", 0.1667, 0.6667, 0.1584], ["Si", 0.3333, 0.0, 0.1584], ["Si", 0.1667, 0.1667, 0.1584], ["Si", 0.3333, 0.5, 0.1584], ["Si", 0.5, 0.8333, 0.1584], ["Si", 0.5, 0.3333, 0.1584], ["Si", 0.6667, 0.6667, 0.1584], ["Si", 0.8333, 0.0, 0.1584], ["Si", 0.6667, 0.1667, 0.1584], ["Si", 0.8333, 0.5, 0.1584], ["Si", 0.0, 0.8333, 0.1584], ["Si", 0.0, 0.3333, 0.1584], ["C", 1.0, 0.5, 0.1714], ["C", 0.1667, 0.8333, 0.1714], ["C", 0.0, 0.0, 0.1714], ["C", 0.1667, 0.3333, 0.1714], ["C", 0.3333, 0.6667, 0.1714], ["C", 0.3333, 0.1667, 0.1714], ["C", 0.5, 0.5, 0.1714], ["C", 0.6667, 0.8333, 0.1714], ["C", 0.5, 1.0, 0.1714], ["C", 0.6667, 0.3333, 0.1714], ["C", 0.8333, 0.6667, 0.1714], ["C", 0.8333, 0.1667, 0.1714], ["Si", 1.0, 0.5, 0.2111], ["Si", 0.1667, 0.8333, 0.2111], ["Si", 0.0, 0.0, 0.2111], ["Si", 0.1667, 0.3333, 0.2111], ["Si", 0.3333, 0.6667, 0.2111], ["Si", 0.3333, 0.1667, 0.2111], ["Si", 0.5, 0.5, 0.2111], ["Si", 0.6667, 0.8333, 0.2111], ["Si", 0.5, 1.0, 0.2111], ["Si", 0.6667, 0.3333, 0.2111], ["Si", 0.8333, 0.6667, 0.2111], ["Si", 0.8333, 0.1667, 0.2111], ["C", 0.1667, 0.6667, 0.2243], ["C", 0.3333, 0.0, 0.2243], ["C", 0.1667, 0.1667, 0.2243], ["C", 0.3333, 0.5, 0.2243], ["C", 0.5, 0.8333, 0.2243], ["C", 0.5, 0.3333, 0.2243], ["C", 0.6667, 0.6667, 0.2243], ["C", 0.8333, 0.0, 0.2243], ["C", 0.6667, 0.1667, 0.2243], ["C", 0.8333, 0.5, 0.2243], ["C", 0.0, 0.8333, 0.2243], ["C", 0.0, 0.3333, 0.2243], ["H", 0.1667, 0.6667, 0.2468], ["H", 0.3333, 0.0, 0.2468], ["H", 0.1667, 0.1667, 0.2468], ["H", 0.3333, 0.5, 0.2468], ["H", 0.5, 0.8333, 0.2468], ["H", 0.5, 0.3333, 0.2468], ["H", 0.6667, 0.6667, 0.2468], ["H", 0.8333, 0.0, 0.2468], ["H", 0.6667, 0.1667, 0.2468], ["H", 0.8333, 0.5, 0.2468], ["H", 0.0, 0.8333, 0.2468], ["H", 0.0, 0.3333, 0.2468], ["O", 0.156, 0.692, 0.8368], ["Si", 0.3539, 0.9517, 0.6322], ["Si", 0.6943, 0.9375, 0.8489], ["O", 0.6542, 0.5351, 0.8144], ["Si", 0.841, 0.5163, 0.6183], ["O", 0.4904, 0.0104, 0.6098], ["O", 0.747, 0.5218, 0.7009], ["O", 0.99, 0.3404, 0.9202], ["O", 0.0285, 0.3847, 0.8033], ["O", 0.917, 0.3064, 0.7486], ["O", 0.1399, 0.3257, 0.6091], ["Si", 0.9463, 0.9495, 0.7358], ["O", 0.5382, 0.1806, 0.9254], ["O", 0.3962, 0.5773, 0.7567], ["Si", 0.7331, 0.4264, 0.6735], ["Ge", 0.8711, 0.3187, 0.7833], ["Si", 0.3874, 0.6165, 0.7891], ["O", 0.8735, 0.1508, 0.7024], ["O", 0.589, 0.9459, 0.8249], ["Si", 0.1455, 0.326, 0.8018], ["O", 0.0033, 0.8906, 0.7615], ["O", 0.6445, 0.8435, 0.9637], ["O", 0.4778, 0.8811, 0.7087], ["O", 0.2615, 0.428, 0.9134], ["O", 0.6405, 0.0987, 0.67], ["Si", 0.5093, 0.9624, 0.7388], ["O", 0.9816, 0.5082, 0.607], ["O", 0.3628, 0.6899, 0.9637], ["O", 0.4854, 0.887, 0.9221], ["O", 0.5115, 0.1067, 0.7923], ["O", 0.4635, 0.0783, 0.8806], ["Si", 0.3535, 0.0382, 0.777], ["O", 0.8222, 0.3448, 0.681], ["Si", 0.8252, 0.1467, 0.7344], ["O", 0.6451, 0.9716, 0.8784], ["O", 0.5472, 0.9069, 0.7681], ["O", 0.657, 0.3205, 0.969], ["O", 0.8584, 0.8168, 0.7136], ["O", 0.3887, 0.8642, 0.656], ["O", 0.1353, 0.3313, 0.966], ["Si", 0.001, 0.848, 0.9525], ["O", 0.1338, 0.5554, 0.8845], ["Si", 0.4133, 0.2461, 0.642], ["Si", 0.1829, 0.7446, 0.8048], ["Si", 0.1195, 0.406, 0.897], ["O", 0.9404, 0.2003, 0.6532], ["O", 0.8433, 0.013, 0.7465], ["O", 0.4695, 0.4643, 0.9623], ["O", 0.8501, 0.8007, 0.8073], ["Si", 0.9822, 0.1829, 0.622], ["O", 0.8599, 0.6995, 0.9647], ["O", 0.4945, 0.5003, 0.607], ["O", 0.9986, 0.0451, 0.6108], ["Si", 0.1941, 0.7133, 0.8696], ["O", 0.5533, 0.7018, 0.8001], ["O", 0.6681, 0.8142, 0.612], ["O", 0.3462, 0.0763, 0.651], ["Si", 0.4682, 0.4924, 0.7413], ["O", 0.5776, 0.6065, 0.7181], ["O", 0.2568, 0.0819, 0.9068], ["O", 0.6587, 0.1151, 0.734], ["O", 0.29, 0.6952, 0.7907], ["Si", 0.5303, 0.9276, 0.6764], ["O", 0.1338, 0.8166, 0.8815], ["Ge", 0.3499, 0.4841, 0.6285], ["Si", 0.6807, 0.4843, 0.7833], ["O", 0.3024, 0.4679, 0.8074], ["O", 0.9992, 0.9873, 0.9664], ["O", 0.3684, 0.9756, 0.7465], ["O", 0.3673, 0.8011, 0.8732], ["O", 0.4665, 0.3531, 0.9039], ["O", 0.0228, 0.6836, 0.7911], ["O", 0.8456, 0.1776, 0.6058], ["Si", 0.2188, 0.2082, 0.7485], ["O", 0.3102, 0.6115, 0.6093], ["O", 0.7926, 0.6263, 0.7653], ["O", 0.8459, 0.5374, 0.6507], ["O", 0.6792, 0.7766, 0.8475], ["O", 0.5102, 0.0261, 0.9693], ["O", 0.6454, 0.8775, 0.6687], ["Si", 0.0294, 0.1408, 0.8541], ["O", 0.1437, 0.8445, 0.9653], ["O", 0.2097, 0.8589, 0.6117], ["O", 0.773, 0.1365, 0.7925], ["O", 0.3849, 0.2096, 0.6078], ["Si", 0.7282, 0.6651, 0.7006], ["O", 0.335, 0.3417, 0.7291], ["Si", 0.5171, 0.1729, 0.9579], ["O", 0.0741, 0.2822, 0.8735], ["Si", 0.6031, 0.0215, 0.7949], ["O", 0.7251, 0.6877, 0.6665], ["O", 0.0588, 0.021, 0.8699], ["O", 0.5699, 0.3366, 0.6588], ["Si", 0.1118, 0.9467, 0.8933], ["O", 0.2501, 0.9169, 0.7996], ["Si", 0.9252, 0.7556, 0.7823], ["Si", 0.9923, 0.3348, 0.9536], ["O", 0.1395, 0.2626, 0.7706], ["O", 0.3171, 0.3246, 0.6478], ["O", 0.4436, 0.6109, 0.6545], ["Si", 0.49, 0.9414, 0.8896], ["O", 0.8496, 0.1927, 0.9666], ["O", 0.119, 0.2042, 0.8251], ["O", 0.1012, 0.0896, 0.7267], ["O", 0.9982, 0.4807, 0.9663], ["Ge", 0.6227, 0.7409, 0.6466], ["Si", 0.4294, 0.1807, 0.9022], ["Si", 0.5042, 0.7735, 0.9422], ["O", 0.5381, 0.428, 0.764], ["Ge", 0.4309, 0.4688, 0.9258], ["O", 0.2978, 0.1477, 0.7693], ["Si", 0.6818, 0.7004, 0.818], ["Si", 0.8161, 0.1942, 0.6752], ["O", 0.3656, 0.1668, 0.9671], ["O", 0.9992, 0.8687, 0.9192], ["O", 0.5215, 0.6583, 0.9219], ["O", 0.8367, 0.6569, 0.6062], ["O", 0.7543, 0.3858, 0.788], ["O", 0.8611, 0.061, 0.8456], ["O", 0.6975, 0.3684, 0.6067]]}, "structure_after_r2scan": {"lattice_angstrom": [[9.228, 5.328, 0.0], [-9.228, 5.328, 0.0], [0.0, 0.0, 47.705]], "sites_fractional": [["Si", 0.0005, 0.5024, 0.5728], ["Si", 0.1757, 0.8379, 0.5768], ["Si", 0.0006, 0.0058, 0.5761], ["Si", 0.1632, 0.3321, 0.573], ["Si", 0.3288, 0.6548, 0.576], ["Si", 0.3441, 0.1744, 0.5746], ["Si", 0.5007, 0.4983, 0.5729], ["Si", 0.6651, 0.8267, 0.5773], ["Si", 0.4988, 0.0, 0.5755], ["Si", 0.6714, 0.3378, 0.5728], ["Si", 0.8351, 0.6676, 0.5729], ["Si", 0.8316, 0.1666, 0.5722], ["C", 0.1699, 0.6691, 0.5622], ["C", 0.3355, 0.0029, 0.5616], ["C", 0.1699, 0.1676, 0.5623], ["C", 0.3319, 0.4952, 0.5604], ["C", 0.4985, 0.8295, 0.5641], ["C", 0.5051, 0.3362, 0.5599], ["C", 0.6675, 0.6669, 0.5612], ["C", 0.8306, 0.9961, 0.5619], ["C", 0.6648, 0.1657, 0.5614], ["C", 0.8362, 0.5028, 0.5589], ["C", 0.0054, 0.8388, 0.5639], ["C", 0.9998, 0.3346, 0.5601], ["Si", 0.1677, 0.6678, 0.5222], ["Si", 0.3334, 0.0003, 0.5221], ["Si", 0.1674, 0.1666, 0.522], ["Si", 0.3326, 0.4989, 0.5213], ["Si", 0.4997, 0.8323, 0.5229], ["Si", 0.501, 0.3338, 0.5211], ["Si", 0.6667, 0.6669, 0.5217], ["Si", 0.8321, 0.998, 0.5221], ["Si", 0.6656, 0.1661, 0.5216], ["Si", 0.8336, 0.5004, 0.5207], ["Si", 0.0018, 0.8351, 0.5226], ["Si", 0.0003, 0.334, 0.521], ["C", 0.1667, 0.5, 0.5086], ["C", 0.3333, 0.8333, 0.5086], ["C", 0.1667, 1.0, 0.5086], ["C", 0.3333, 0.3333, 0.5086], ["C", 0.5, 0.6667, 0.5086], ["C", 0.5, 0.1667, 0.5086], ["C", 0.6667, 0.5, 0.5086], ["C", 0.8333, 0.8333, 0.5086], ["C", 0.6667, 1.0, 0.5086], ["C", 0.8333, 0.3333, 0.5086], ["C", 0.0, 0.6667, 0.5086], ["C", 0.0, 0.1667, 0.5086], ["Si", 0.1667, 0.5, 0.4689], ["Si", 0.3333, 0.8333, 0.4689], ["Si", 0.1667, 1.0, 0.4689], ["Si", 0.3333, 0.3333, 0.4689], ["Si", 0.5, 0.6667, 0.4689], ["Si", 0.5, 0.1667, 0.4689], ["Si", 0.6667, 0.5, 0.4689], ["Si", 0.8333, 0.8333, 0.4689], ["Si", 0.6667, 1.0, 0.4689], ["Si", 0.8333, 0.3333, 0.4689], ["Si", 0.0, 0.6667, 0.4689], ["Si", 0.0, 0.1667, 0.4689], ["C", 0.1667, 0.6667, 0.4557], ["C", 0.3333, 0.0, 0.4557], ["C", 0.1667, 0.1667, 0.4557], ["C", 0.3333, 0.5, 0.4557], ["C", 0.5, 0.8333, 0.4557], ["C", 0.5, 0.3333, 0.4557], ["C", 0.6667, 0.6667, 0.4557], ["C", 0.8333, 0.0, 0.4557], ["C", 0.6667, 0.1667, 0.4557], ["C", 0.8333, 0.5, 0.4557], ["C", 0.0, 0.8333, 0.4557], ["C", 0.0, 0.3333, 0.4557], ["Si", 0.1667, 0.6667, 0.4161], ["Si", 0.3333, 0.0, 0.4161], ["Si", 0.1667, 0.1667, 0.4161], ["Si", 0.3333, 0.5, 0.4161], ["Si", 0.5, 0.8333, 0.4161], ["Si", 0.5, 0.3333, 0.4161], ["Si", 0.6667, 0.6667, 0.4161], ["Si", 0.8333, 0.0, 0.4161], ["Si", 0.6667, 0.1667, 0.4161], ["Si", 0.8333, 0.5, 0.4161], ["Si", 0.0, 0.8333, 0.4161], ["Si", 0.0, 0.3333, 0.4161], ["C", 1.0, 0.5, 0.403], ["C", 0.1667, 0.8333, 0.403], ["C", 0.0, 0.0, 0.403], ["C", 0.1667, 0.3333, 0.403], ["C", 0.3333, 0.6667, 0.403], ["C", 0.3333, 0.1667, 0.403], ["C", 0.5, 0.5, 0.403], ["C", 0.6667, 0.8333, 0.403], ["C", 0.5, 1.0, 0.403], ["C", 0.6667, 0.3333, 0.403], ["C", 0.8333, 0.6667, 0.403], ["C", 0.8333, 0.1667, 0.403], ["Si", 1.0, 0.5, 0.3633], ["Si", 0.1667, 0.8333, 0.3633], ["Si", 0.0, 0.0, 0.3633], ["Si", 0.1667, 0.3333, 0.3633], ["Si", 0.3333, 0.6667, 0.3633], ["Si", 0.3333, 0.1667, 0.3633], ["Si", 0.5, 0.5, 0.3633], ["Si", 0.6667, 0.8333, 0.3633], ["Si", 0.5, 1.0, 0.3633], ["Si", 0.6667, 0.3333, 0.3633], ["Si", 0.8333, 0.6667, 0.3633], ["Si", 0.8333, 0.1667, 0.3633], ["C", 0.1667, 0.6667, 0.3501], ["C", 0.3333, 0.0, 0.3501], ["C", 0.1667, 0.1667, 0.3501], ["C", 0.3333, 0.5, 0.3501], ["C", 0.5, 0.8333, 0.3501], ["C", 0.5, 0.3333, 0.3501], ["C", 0.6667, 0.6667, 0.3501], ["C", 0.8333, 0.0, 0.3501], ["C", 0.6667, 0.1667, 0.3501], ["C", 0.8333, 0.5, 0.3501], ["C", 0.0, 0.8333, 0.3501], ["C", 0.0, 0.3333, 0.3501], ["H", 0.1667, 0.6667, 0.3277], ["H", 0.3333, 0.0, 0.3277], ["H", 0.1667, 0.1667, 0.3277], ["H", 0.3333, 0.5, 0.3277], ["H", 0.5, 0.8333, 0.3277], ["H", 0.5, 0.3333, 0.3277], ["H", 0.6667, 0.6667, 0.3277], ["H", 0.8333, 0.0, 0.3277], ["H", 0.6667, 0.1667, 0.3277], ["H", 0.8333, 0.5, 0.3277], ["H", 0.0, 0.8333, 0.3277], ["H", 0.0, 0.3333, 0.3277], ["Si", 0.999, 0.4984, 0.0003], ["Si", 0.1628, 0.8343, 0.9999], ["Si", 0.998, 0.9988, 0.0004], ["Si", 0.1611, 0.3325, 0.0001], ["Si", 0.336, 0.6694, 0.9983], ["Si", 0.3348, 0.1652, 0.0008], ["Si", 0.4911, 0.4908, 0.9969], ["Si", 0.6614, 0.8335, 0.998], ["Si", 0.4999, 0.0005, 0.0031], ["Si", 0.6671, 0.3344, 0.0026], ["Si", 0.8338, 0.6697, 0.9993], ["Si", 0.832, 0.1684, 0.0011], ["C", 0.1673, 0.6677, 0.0114], ["C", 0.3297, 0.9972, 0.0141], ["C", 0.1667, 0.1672, 0.0121], ["C", 0.3311, 0.4996, 0.0116], ["C", 0.4988, 0.8326, 0.0135], ["C", 0.4985, 0.3341, 0.0138], ["C", 0.6612, 0.6634, 0.0101], ["C", 0.83, 0.9985, 0.0121], ["C", 0.6675, 0.1675, 0.0151], ["C", 0.8343, 0.5032, 0.0127], ["C", 0.9978, 0.8333, 0.0143], ["C", 0.9982, 0.3333, 0.0148], ["Si", 0.1673, 0.667, 0.0521], ["Si", 0.3319, 0.9991, 0.0532], ["Si", 0.1669, 0.1668, 0.0524], ["Si", 0.3332, 0.5001, 0.0519], ["Si", 0.4998, 0.8327, 0.0528], ["Si", 0.4994, 0.334, 0.0529], ["Si", 0.6651, 0.6656, 0.0515], ["Si", 0.8322, 0.9991, 0.0523], ["Si", 0.6674, 0.1669, 0.0537], ["Si", 0.8338, 0.501, 0.0527], ["Si", 0.9996, 0.8332, 0.0531], ["Si", 0.9997, 0.3334, 0.0533], ["C", 0.1667, 0.5, 0.0659], ["C", 0.3333, 0.8333, 0.0659], ["C", 0.1667, 1.0, 0.0659], ["C", 0.3333, 0.3333, 0.0659], ["C", 0.5, 0.6667, 0.0659], ["C", 0.5, 0.1667, 0.0659], ["C", 0.6667, 0.5, 0.0659], ["C", 0.8333, 0.8333, 0.0659], ["C", 0.6667, 1.0, 0.0659], ["C", 0.8333, 0.3333, 0.0659], ["C", 0.0, 0.6667, 0.0659], ["C", 0.0, 0.1667, 0.0659], ["Si", 0.1667, 0.5, 0.1056], ["Si", 0.3333, 0.8333, 0.1056], ["Si", 0.1667, 1.0, 0.1056], ["Si", 0.3333, 0.3333, 0.1056], ["Si", 0.5, 0.6667, 0.1056], ["Si", 0.5, 0.1667, 0.1056], ["Si", 0.6667, 0.5, 0.1056], ["Si", 0.8333, 0.8333, 0.1056], ["Si", 0.6667, 1.0, 0.1056], ["Si", 0.8333, 0.3333, 0.1056], ["Si", 0.0, 0.6667, 0.1056], ["Si", 0.0, 0.1667, 0.1056], ["C", 0.1667, 0.6667, 0.1188], ["C", 0.3333, 0.0, 0.1188], ["C", 0.1667, 0.1667, 0.1188], ["C", 0.3333, 0.5, 0.1188], ["C", 0.5, 0.8333, 0.1188], ["C", 0.5, 0.3333, 0.1188], ["C", 0.6667, 0.6667, 0.1188], ["C", 0.8333, 0.0, 0.1188], ["C", 0.6667, 0.1667, 0.1188], ["C", 0.8333, 0.5, 0.1188], ["C", 0.0, 0.8333, 0.1188], ["C", 0.0, 0.3333, 0.1188], ["Si", 0.1667, 0.6667, 0.1584], ["Si", 0.3333, 0.0, 0.1584], ["Si", 0.1667, 0.1667, 0.1584], ["Si", 0.3333, 0.5, 0.1584], ["Si", 0.5, 0.8333, 0.1584], ["Si", 0.5, 0.3333, 0.1584], ["Si", 0.6667, 0.6667, 0.1584], ["Si", 0.8333, 0.0, 0.1584], ["Si", 0.6667, 0.1667, 0.1584], ["Si", 0.8333, 0.5, 0.1584], ["Si", 0.0, 0.8333, 0.1584], ["Si", 0.0, 0.3333, 0.1584], ["C", 1.0, 0.5, 0.1714], ["C", 0.1667, 0.8333, 0.1714], ["C", 0.0, 0.0, 0.1714], ["C", 0.1667, 0.3333, 0.1714], ["C", 0.3333, 0.6667, 0.1714], ["C", 0.3333, 0.1667, 0.1714], ["C", 0.5, 0.5, 0.1714], ["C", 0.6667, 0.8333, 0.1714], ["C", 0.5, 1.0, 0.1714], ["C", 0.6667, 0.3333, 0.1714], ["C", 0.8333, 0.6667, 0.1714], ["C", 0.8333, 0.1667, 0.1714], ["Si", 1.0, 0.5, 0.2111], ["Si", 0.1667, 0.8333, 0.2111], ["Si", 0.0, 0.0, 0.2111], ["Si", 0.1667, 0.3333, 0.2111], ["Si", 0.3333, 0.6667, 0.2111], ["Si", 0.3333, 0.1667, 0.2111], ["Si", 0.5, 0.5, 0.2111], ["Si", 0.6667, 0.8333, 0.2111], ["Si", 0.5, 1.0, 0.2111], ["Si", 0.6667, 0.3333, 0.2111], ["Si", 0.8333, 0.6667, 0.2111], ["Si", 0.8333, 0.1667, 0.2111], ["C", 0.1667, 0.6667, 0.2243], ["C", 0.3333, 0.0, 0.2243], ["C", 0.1667, 0.1667, 0.2243], ["C", 0.3333, 0.5, 0.2243], ["C", 0.5, 0.8333, 0.2243], ["C", 0.5, 0.3333, 0.2243], ["C", 0.6667, 0.6667, 0.2243], ["C", 0.8333, 0.0, 0.2243], ["C", 0.6667, 0.1667, 0.2243], ["C", 0.8333, 0.5, 0.2243], ["C", 0.0, 0.8333, 0.2243], ["C", 0.0, 0.3333, 0.2243], ["H", 0.1667, 0.6667, 0.2468], ["H", 0.3333, 0.0, 0.2468], ["H", 0.1667, 0.1667, 0.2468], ["H", 0.3333, 0.5, 0.2468], ["H", 0.5, 0.8333, 0.2468], ["H", 0.5, 0.3333, 0.2468], ["H", 0.6667, 0.6667, 0.2468], ["H", 0.8333, 0.0, 0.2468], ["H", 0.6667, 0.1667, 0.2468], ["H", 0.8333, 0.5, 0.2468], ["H", 0.0, 0.8333, 0.2468], ["H", 0.0, 0.3333, 0.2468], ["O", 0.15, 0.6752, 0.8365], ["Si", 0.3511, 0.9426, 0.6317], ["Si", 0.6857, 0.9147, 0.8482], ["O", 0.6461, 0.5126, 0.8136], ["Si", 0.8402, 0.5095, 0.6184], ["O", 0.4886, 0.0051, 0.6097], ["O", 0.7393, 0.5038, 0.7008], ["O", 0.9851, 0.33, 0.9203], ["O", 0.018, 0.3601, 0.8029], ["O", 0.9098, 0.2856, 0.748], ["O", 0.1401, 0.3224, 0.6093], ["Si", 0.9377, 0.9277, 0.7353], ["O", 0.5354, 0.1713, 0.9251], ["O", 0.385, 0.5534, 0.756], ["Si", 0.728, 0.41, 0.6733], ["Ge", 0.862, 0.2959, 0.7826], ["Si", 0.3775, 0.5929, 0.7884], ["O", 0.8651, 0.1296, 0.702], ["O", 0.5814, 0.9229, 0.824], ["Si", 0.136, 0.3027, 0.8014], ["O", 0.9945, 0.8678, 0.7608], ["O", 0.641, 0.8355, 0.9637], ["O", 0.4724, 0.8641, 0.7077], ["O", 0.2561, 0.4164, 0.9126], ["O", 0.6373, 0.0826, 0.669], ["Si", 0.5019, 0.9414, 0.738], ["O", 0.982, 0.5053, 0.6069], ["O", 0.3597, 0.6837, 0.9639], ["O", 0.4822, 0.8768, 0.9221], ["O", 0.5029, 0.0833, 0.7916], ["O", 0.4603, 0.0643, 0.8805], ["Si", 0.3453, 0.016, 0.7762], ["O", 0.815, 0.3272, 0.6818], ["Si", 0.8176, 0.1254, 0.734], ["O", 0.6357, 0.9493, 0.8776], ["O", 0.5382, 0.8835, 0.7673], ["O", 0.6538, 0.3162, 0.9687], ["O", 0.8475, 0.7962, 0.7131], ["O", 0.3855, 0.8524, 0.655], ["O", 0.133, 0.3276, 0.9661], ["Si", 0.9986, 0.8414, 0.9527], ["O", 0.124, 0.5368, 0.8835], ["Si", 0.408, 0.2351, 0.6419], ["Si", 0.1751, 0.7235, 0.8042], ["Si", 0.1114, 0.3894, 0.8966], ["O", 0.9402, 0.1911, 0.6534], ["O", 0.8361, 0.9923, 0.7463], ["O", 0.4627, 0.4568, 0.9626], ["O", 0.8406, 0.7775, 0.8064], ["Si", 0.9822, 0.1776, 0.622], ["O", 0.858, 0.6941, 0.965], ["O", 0.4904, 0.4945, 0.607], ["O", 0.9981, 0.041, 0.6105], ["Si", 0.1858, 0.6959, 0.8693], ["O", 0.5437, 0.6776, 0.7992], ["O", 0.6668, 0.8087, 0.6119], ["O", 0.3413, 0.0651, 0.6507], ["Si", 0.4581, 0.4702, 0.7405], ["O", 0.5671, 0.5853, 0.7175], ["O", 0.2521, 0.0639, 0.9065], ["O", 0.6515, 0.095, 0.7342], ["O", 0.281, 0.6725, 0.7904], ["Si", 0.5261, 0.9117, 0.6755], ["O", 0.1235, 0.7974, 0.8813], ["Ge", 0.3423, 0.4738, 0.628], ["Si", 0.672, 0.4618, 0.7824], ["O", 0.2929, 0.4448, 0.8068], ["O", 0.9973, 0.9816, 0.9663], ["O", 0.3602, 0.9529, 0.7459], ["O", 0.3583, 0.7845, 0.8736], ["O", 0.4571, 0.3378, 0.9041], ["O", 0.0147, 0.6616, 0.7907], ["O", 0.8472, 0.1757, 0.606], ["Si", 0.2099, 0.1856, 0.748], ["O", 0.3069, 0.6059, 0.609], ["O", 0.7849, 0.6034, 0.7646], ["O", 0.8438, 0.5216, 0.6511], ["O", 0.6699, 0.7534, 0.8467], ["O", 0.5087, 0.0224, 0.9693], ["O", 0.6417, 0.8608, 0.6687], ["Si", 0.0206, 0.1212, 0.8542], ["O", 0.1419, 0.8398, 0.9655], ["O", 0.2074, 0.8522, 0.6113], ["O", 0.7642, 0.1138, 0.7916], ["O", 0.382, 0.2021, 0.6077], ["Si", 0.7178, 0.645, 0.6999], ["O", 0.3253, 0.3189, 0.7285], ["Si", 0.5151, 0.168, 0.9575], ["O", 0.0628, 0.2617, 0.8736], ["Si", 0.5945, 0.9981, 0.794], ["O", 0.7143, 0.6668, 0.6658], ["O", 0.0522, 0.0031, 0.8698], ["O", 0.5656, 0.3228, 0.6585], ["Si", 0.1056, 0.9296, 0.8932], ["O", 0.2419, 0.8953, 0.7988], ["Si", 0.9169, 0.7329, 0.7816], ["Si", 0.9898, 0.33, 0.9537], ["O", 0.1297, 0.2379, 0.7704], ["O", 0.3139, 0.3152, 0.6477], ["O", 0.4368, 0.6005, 0.654], ["Si", 0.484, 0.9256, 0.8894], ["O", 0.8474, 0.189, 0.9668], ["O", 0.1112, 0.1843, 0.8253], ["O", 0.0927, 0.0671, 0.7262], ["O", 0.9964, 0.4764, 0.9662], ["Ge", 0.6171, 0.7261, 0.6457], ["Si", 0.4244, 0.1667, 0.902], ["Si", 0.5004, 0.7637, 0.9424], ["O", 0.5297, 0.4071, 0.7632], ["Ge", 0.4241, 0.4571, 0.9259], ["O", 0.2901, 0.126, 0.7687], ["Si", 0.6727, 0.6776, 0.8172], ["Si", 0.812, 0.1788, 0.6749], ["O", 0.3642, 0.1625, 0.9668], ["O", 0.9945, 0.8559, 0.9194], ["O", 0.5155, 0.6471, 0.9221], ["O", 0.8356, 0.6508, 0.6068], ["O", 0.745, 0.3626, 0.7874], ["O", 0.8527, 0.0385, 0.8452], ["O", 0.6968, 0.363, 0.6067]]}, "definitions": "The barrier for holes is the channel's valence edge less the insulator's, and that for electrons is the insulator's conduction edge less the channel's. By our own rule, the glass's valence edge passes over one filled level for every 20 anions, which in oxides usually puts it 0.2 to 0.7 eV under the highest, and with nitrogen can put it further. Its conduction edge passes over up to as many empty levels that are spread over fewer than ten atoms.", "run_times": ["r²SCAN and HSE06 on the channel's crystal (8 atoms): 8 s on 16 vCPUs (Intel Xeon).", "melt, quench and vibrations of the glass with PET-MAD, 6 runs (117 atoms): 914 to 1,904 s each on 4 vCPUs (AMD EPYC, Intel Xeon).", "r²SCAN relaxation of the glass in the DFT code, 6 runs (117 atoms): 102 to 720 s each on 16 vCPUs (AMD EPYC, Intel Xeon).", "levels of the glass in the DFT code, once with HSE06 and twice with dielectric-dependent PBE0, 6 runs (117 atoms): 226 to 558 s each on 16 vCPUs (AMD EPYC, Intel Xeon).", "melt and quench of the insulator on the channel with PET-MAD, 10 runs (288 atoms): 1,011 to 1,777 s each on 16 vCPUs (AMD EPYC).", "r²SCAN relaxation of the stack in the DFT code, 10 runs (384 atoms): 192 to 573 s each on 16 vCPUs (Intel Xeon)."]}